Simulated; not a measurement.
{"formula": "AgNbO3", "space_group": "Pbcm", "property": "relaxed structure and ground state", "method": {"name": "revPBE", "program": "dft", "in_general": "The crystal is relaxed with density functional theory in a plane-wave PAW code, using revPBE, a GGA functional, with spin. DFT starts from a learned potential's guess (PET-MAD or PET-OMat) where that lies near the starting structure, and from the starting structure too where the guess goes far. A few collinear magnetic orders are tried wherever a moment survives, and the relaxation keeps the starting symmetry unless such an order lowers it. All this is at 0 K, for perfectly ordered crystals, without zero-point energy, spin–orbit coupling, a Hubbard U or long-range dispersion forces."}, "structure": {"cell": {"a": 5.737, "b": 5.793, "c": 15.698}, "sites": [["Ag", "4c", 0.2368, 0.25, 0], ["Ag", "4d", 0.2322, 0.2125, 0.25], ["Nb", "8e", 0.2592, 0.7073, 0.125], ["O", "4c", 0.7991, 0.25, 0], ["O", "4d", 0.2914, 0.7708, 0.25], ["O", "8e", 0.048, 0.0356, 0.6373], ["O", "8e", 0.4642, 0.0403, 0.1127]], "relaxed_in": "revPBE", "starting_structure": "a measured one from the Crystallography Open Database", "before_relaxation": {"space_group": "Pbcm", "cell": {"a": 5.546, "b": 5.603, "c": 15.636}, "sites": [["Ag", "4c", 0.2445, 0.25, 0], ["Ag", "4d", 0.2423, 0.2274, 0.25], ["Nb", "8e", 0.2548, 0.7234, 0.125], ["O", "4c", 0.8043, 0.25, 0], ["O", "4d", 0.3022, 0.7664, 0.25], ["O", "8e", 0.0334, 0.0273, 0.6387], ["O", "8e", 0.4662, 0.0364, 0.1113]]}}, "values": {"volume_Å3_per_atom": 13.04, "density_g_per_cm3": 6.33, "formation_energy_eV_per_atom": -1.715, "band_gap_eV": 2.2, "least_direct_gap_eV": 2.21, "magnetic_order": "none"}, "measured": ["Measured at 292 K: a = 5.546 Å, b = 5.603 Å and c = 15.636 Å (Fábry et al., Acta Crystallographica C, 2000; COD 1100916). The relaxed volume is 7.4% larger. In the measured cell, the relaxed fractional coordinates put every atom within 0.11 Å of its measured place."], "notes_on_the_results": {"notes": ["Relaxed AgNbO₃: space group Pbcm, 40 atoms in the primitive cell, 13.04 Å³ per atom, 6.33 g/cm³", "Neighbours: Ag1 has 9 O at 2.51 to 2.98 Å [3 more O at 3.17 to 3.23 Å]. Ag2 has 9 O at 2.53 to 3.02 Å [1 more O at 3.25 Å]. Nb has 6 O (4 at 1.87 to 2.01 and 2 at 2.27 to 2.32 Å) [NbO₆ octahedron, uneven bonds, angles 82 to 100°]. O1 has 2 Nb at 2.01 Å (161° apart) and 3 Ag (1 at 2.51 and 2 at 2.90 Å). O2 has 2 Nb at 2.00 Å (156° apart) and 3 Ag (1 at 2.58, 1 at 2.75 and 1 at 3.02 Å). O3 and O4 have 2 Nb (1 at 1.87 and 1 at 2.27 to 2.32 Å) and 3 Ag at 2.51 to 2.98 Å. The shortest Ag–Nb distance is 3.30 Å, Nb–Nb 3.92 Å and Ag–Ag 3.93 Å.", "Formation energy: −1.715 eV per atom, from fcc Ag (space group Fm-3m), bcc Nb (space group Im-3m) and O₂ molecules.", "Magnetism: no moments survive from a start with parallel spins.", "Band gap (revPBE): 2.20 eV, indirect, from a point near k = (0.37, 0.14, 0) to a point near k = (0.49, 0.47, 0). The least direct gap is 2.21 eV, at Γ. Here k is in the reciprocal axes of the conventional cell."]}, "run_times": {"this_calculation": ["The learned potential PET-MAD, first guess at the structure, which DFT may not use (40 atoms): 9 s on 4 vCPUs (AMD EPYC).", "revPBE single point (40 atoms, 18 k-points, spin-polarised): 27 s on 4 vCPUs (AMD EPYC).", "revPBE single point (40 atoms, 80 k-points): 11 s on 16 vCPUs (AMD EPYC).", "revPBE relaxation (40 atoms, 18 k-points, 8 steps): 12 s on 16 vCPUs (AMD EPYC).", "revPBE single point with band energies, 3 runs (40 atoms, 18 k-points): from 9 s (bands at 17 k-points) to 27 s (bands at 46 k-points) on 16 vCPUs, summing to 48 s.", "revPBE single point with band energies, 3 runs (40 atoms, 18 k-points): from 23 s (bands at 7 k-points) to 26 s (bands at 10 k-points) on 4 vCPUs (AMD EPYC), summing to 74 s.", "Together these used 26 vCPU-minutes."]}}